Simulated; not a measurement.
{"series": "Cl in place of the X (X is the site's own atom), at the dangling bond that H196 leaves in a stack of amorphous HfO₂ on monolayer MoS₂, and in stacks of the same bonding, by the sheet's metal", "what_changes": "the sheet's metal", "about": "These values are gathered from the members' own records, and the series may have further members that aren't given here. A pair of members is compared in the methods that have both. The methods disagree on it if two put it in opposite orders, each by more than any stated margin, and it's otherwise too close to tell if one is within that margin. Signs are counted likewise. A percentage is null where the mean size is within the margin. Agreement between methods doesn't show that they're right.", "quantities": [{"quantity": "the energy that passivation takes up, in eV, with atoms exchanged with their elements and the Fermi level at mid-gap in the material that each member names", "methods_and_checks": [{"for": ["Mo: a dangling bond on O, backed by three Hf, with monolayer MoS₂"], "about": "Plane-wave PAW DFT, with waves that fade out about a cutoff of 510 eV and end at 561, the one k-point (¼, ¼, ¼) and 0.01 eV of Gaussian smearing. The meta-GGA r²SCAN and the screened hybrid HSE06 each relaxed all the atoms, at a fixed lattice. In this stack r²SCAN has rVV10 and HSE06 has D3(BJ), and the others have no dispersion. In the model that corrects for periodic images, the sheet has its bulk crystal's permittivities over one layer's spacing, and a further 0.6 Å of vacuum, with smoothed edges, parts it from the insulator on each side. That width was fitted to the far atoms' potentials in 58 charged states of such stacks with glasses, and in five with h-BN. The learned potential PET-MAD proposed the forms. Each defect is in its lowest held charge, and a group such as OH is whole unless a note says otherwise. A layer's band edges are calculated apart, in the same functional on a k-mesh, and lined up by the potential at its inner atoms. They are the bulk material's, and lack a thin layer's confinement, though a monolayer's are those of the lone sheet. A crystal's have r²SCAN's shift from spin–orbit coupling, which nothing else has, and a glass's lie in the tails of its bands. Against 10 measured activation energies of H₂'s reaction with dangling bonds and of the H's loss, with zero-point terms, HSE06 was 0.35 eV off on average (16% of their size). That missed our marks, but beat predicting no change between like cases. The others' mean misses were: HISS 0.36 eV (17%), r²SCAN 0.39 eV (18%). At the Si and Ge of a channel, its barriers counted from H₂ in the gas were on average 0.33 eV too low (21%), and its energies to free an H atom 0.48 eV too high (18%). Some of the measured barriers count from H₂ dissolved in the oxide, which could move that first error by 0.1 eV (6%) either way. Those are all in Si, SiGe, SiC or SiO₂, and no other material's, passivant's or step's energy was checked. r²SCAN's anharmonic X–H stretches were on average 2.6% from 12 measured ones, some of them on free surfaces. That failed our check, as it did no better between like cases than predicting no change. Against 10 measured levels of dangling bonds at Si and SiC under SiO₂, HSE06 was 0.58 eV off on average (28% of the gap). That failed our check, as it did no better between like cases than predicting no change. On Si its +1/0 levels were on average 0.31 eV too low (28%), and its 0/−1 levels 0.13 eV too high (12%). On SiC those of a C adatom over a second-layer C, which may not be the measured centre, were 2.01 eV too high (62%). Against 46 measured levels of main-group defects in bulk crystals, placed in the middle of such stacks' channels, HSE06 gave a value for 43, and was 0.13 eV off on average (7% of the gap). That missed our marks, but beat predicting no change between like cases. Against 24 measured levels of transition metals placed likewise, HSE06 was 0.18 eV off on average (13% of the gap). That passed our check. Against 9 measured levels in insulators, which are less surely assigned, HSE06 gave a value for 7, and was 0.54 eV off on average (8% of the insulator's calculated gap), mostly too low. That missed our marks, but beat predicting no change between like cases. Against 36 measured valence offsets at insulators, HSE06 was 0.73 eV off on average (36% of their size), mostly too low. That missed our marks, but beat predicting no change between like cases. HSE06's isotropic hyperfine couplings were a median of 22% from 9 measured ones. That missed our marks, but beat predicting no change between like cases."}, {"for": ["W: a dangling bond on O, backed by three Hf, with monolayer WS₂"], "about": "Plane-wave PAW DFT, with waves that fade out about a cutoff of 510 eV and end at 561, the one k-point (¼, ¼, ¼) and 0.01 eV of Gaussian smearing. The meta-GGA r²SCAN and the screened hybrid HSE06 each relaxed all the atoms, at a fixed lattice. In this stack r²SCAN has rVV10 and HSE06 has D3(BJ), and the others have no dispersion. In the model that corrects for periodic images, the sheet has its bulk crystal's permittivities over one layer's spacing, and a further 0.6 Å of vacuum, with smoothed edges, parts it from the insulator on each side. That width was fitted to the far atoms' potentials in 58 charged states of such stacks with glasses, and in five with h-BN. The learned potential PET-MAD proposed the forms. Each defect is in its lowest held charge, and a group such as OH is whole unless a note says otherwise. A layer's band edges are calculated apart, in the same functional on a k-mesh, and lined up by the potential at its inner atoms. They are the bulk material's, and lack a thin layer's confinement, though a monolayer's are those of the lone sheet. A crystal's have r²SCAN's shift from spin–orbit coupling, which nothing else has, and a glass's lie in the tails of its bands. Against 10 measured activation energies of H₂'s reaction with dangling bonds and of the H's loss, with zero-point terms, HSE06 was 0.35 eV off on average (16% of their size). That missed our marks, but beat predicting no change between like cases. The others' mean misses were: HISS 0.36 eV (17%), r²SCAN 0.39 eV (18%). At the Si and Ge of a channel, its barriers counted from H₂ in the gas were on average 0.33 eV too low (21%), and its energies to free an H atom 0.48 eV too high (18%). Some of the measured barriers count from H₂ dissolved in the oxide, which could move that first error by 0.1 eV (6%) either way. Those are all in Si, SiGe, SiC or SiO₂, and no other material's, passivant's or step's energy was checked. r²SCAN's anharmonic X–H stretches were on average 2.6% from 12 measured ones, some of them on free surfaces. That failed our check, as it did no better between like cases than predicting no change. Against 10 measured levels of dangling bonds at Si and SiC under SiO₂, HSE06 was 0.58 eV off on average (28% of the gap). That failed our check, as it did no better between like cases than predicting no change. On Si its +1/0 levels were on average 0.31 eV too low (28%), and its 0/−1 levels 0.13 eV too high (12%). On SiC those of a C adatom over a second-layer C, which may not be the measured centre, were 2.01 eV too high (62%). Against 46 measured levels of main-group defects in bulk crystals, placed in the middle of such stacks' channels, HSE06 gave a value for 43, and was 0.13 eV off on average (7% of the gap). That missed our marks, but beat predicting no change between like cases. Against 24 measured levels of transition metals placed likewise, HSE06 was 0.18 eV off on average (13% of the gap). That passed our check. Against 9 measured levels in insulators, which are less surely assigned, HSE06 gave a value for 7, and was 0.54 eV off on average (8% of the insulator's calculated gap), mostly too low. That missed our marks, but beat predicting no change between like cases. Against 36 measured valence offsets at insulators, HSE06 was 0.73 eV off on average (36% of their size), mostly too low. That missed our marks, but beat predicting no change between like cases. HSE06's isotropic hyperfine couplings were a median of 22% from 9 measured ones. That missed our marks, but beat predicting no change between like cases."}], "members": [{"member": "Mo: a dangling bond on O, backed by three Hf, with monolayer MoS₂", "note": "At mid-gap HSE06 has the charge −1 when bare, and 0 with the passivant. Bare: In HSE06's charge +1 every held start rebonded, so that the defect left the site at which it was made, or spread into the glass. A level to a charge that stayed includes that rearrangement, which needn't be undone when the carrier returns.", "HSE06": -0.52, "HISS": -0.26, "r²SCAN": -0.07}, {"member": "W: a dangling bond on O, backed by three Hf, with monolayer WS₂", "note": "At mid-gap HSE06 has the charge −1 when bare, and 0 with the passivant. Bare: In HSE06's charge +1 every held start rebonded, so that the defect left the site at which it was made, or spread into the glass. A level to a charge that stayed includes that rearrangement, which needn't be undone when the carrier returns.", "HSE06": -0.11, "HISS": 0.2, "r²SCAN": 0.29}], "agreement": {"margin": 0.05, "all methods": {"on_each_member's_sign": {"agree": 1, "disagree": 1}, "on_each_pair's_order": {"agree": 1, "disagree": 0}}, "HISS against HSE06": {"on_each_member's_sign": {"agree": 1, "disagree": 1}, "on_each_pair's_order": {"agree": 1, "disagree": 0}, "mean_difference": 0.285, "mean_absolute_difference_as_percent_of_the_mean_size": 90.5, "mean_absolute_difference_in_changes_between_members_as_percent_of_their_mean_size": 12.2}, "r²SCAN against HSE06": {"on_each_member's_sign": {"agree": 1, "disagree": 1}, "on_each_pair's_order": {"agree": 1, "disagree": 0}, "mean_difference": 0.425, "mean_absolute_difference_as_percent_of_the_mean_size": 134.9, "mean_absolute_difference_in_changes_between_members_as_percent_of_their_mean_size": 12.2}}}]}